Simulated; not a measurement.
{"formula": "ScAgSn", "space_group": "P-62m", "property": "band gap", "method": {"name": "HSE06, without phonons or spin–orbit coupling, but for the values that name the coupling", "program": "dft", "known_error": "In our tests HSE06 closed several narrow gaps, of up to 0.3 eV, and an optical one of 0.75 eV. A zero can also be false where the real crystal has a lower symmetry."}, "notes": ["The remaining notes are on the crystal's structure and ground state.", "A real form can lie above another if it is made at high pressure or temperature. DFT can also misrank two forms, as r²SCAN puts rutile above anatase, and hcp Co above bcc."], "caution": "The crystal's structure or ground state is in some doubt; see the notes after the results.", "structure": {"cell": {"a": 7.152, "c": 4.328}, "sites": [["Sc", "3f", 0.4316, 0, 0], ["Ag", "3g", 0.7524, 0, 0.5], ["Sn", "1a", 0, 0, 0], ["Sn", "2d", "1/3", "2/3", 0.5]], "relaxed_in": "r²SCAN", "starting_structure": "a calculated one from the Materials Project"}, "values": {"band_gap_eV": 0.0, "band_gap_with_spin_orbit_eV": 0.0}, "ground_state": {"method": "r²SCAN", "program": "dft", "energy_above_hull_meV_per_atom": 8, "band_gap_eV": 0.0, "band_gap_with_spin_orbit_eV": 0.0, "magnetic_order": "none"}, "notes_on_the_results": {"notes": ["The valence and conduction bands overlap, by at least 0.55 eV.", "When HSE06 is made self-consistent with spin–orbit coupling, any gap is still under 0.05 eV.", "The remaining notes are on the crystal's structure and ground state.", "The crystal lies 8 meV per atom above another structure of this formula, one built by analogy with a form of LuAgSn, in space group P6_3mc."]}, "run_times": {"this_property": ["HSE06 single point with band energies (9 atoms, 112 k-points, bands at 5 k-points): 45 s on 16 vCPUs (AMD EPYC).", "HSE06+SOC single point with band energies (9 atoms, 112 k-points, bands at 2 k-points): 3.5 min on 32 vCPUs (AMD EPYC).", "Together these used 2.1 vCPU-hours."]}}